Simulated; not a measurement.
{"formula": "Bi2Se", "space_group": "P-3m1", "property": "electric field gradients and quadrupole couplings", "method": {"name": "r²SCAN+rVV10", "program": "dft", "known_error": "In our tests on 74 crystals, 83 quadrupole couplings of various elements lay typically 10% from the measured ones, and within 25% four times in five, though small ones can be far off."}, "notes": ["The gradients are for atoms at rest. Vzz is the tensor's principal value of largest size. A coupling is the size of eQVzz/h, for the isotope's tabulated quadrupole moment Q (Stone, IAEA, INDC(NDS)-0833, 2021, and for Bi arXiv:2503.19488). A site's number counts its element's sites in the structure's order. The gradients are calculated with harder PAW data than usual, which can change the gradients at elements other than Bi by about a tenth.", "Spin–orbit coupling is left out, which can move the gradients at and beside Bi. In our tests it moved some heavy elements' by next to nothing, and Bi's in Bi₂Se₃ by over half."], "caution": "Some of these results are doubtful; see the notes after them.", "values": {"sites": {"Bi1": {"Vzz_1e21_V_per_m2": 16.3, "asymmetry": 0.0, "Vzz_axis": "along c", "isotope": "209Bi", "quadrupole_coupling_size_MHz": 166, "highest_NQR_line_MHz": 27.7}, "Bi2": {"Vzz_1e21_V_per_m2": 13.2, "asymmetry": 0.0, "Vzz_axis": "along c", "isotope": "209Bi", "quadrupole_coupling_size_MHz": 134, "highest_NQR_line_MHz": 22.4}, "Bi3": {"Vzz_1e21_V_per_m2": 3.31, "asymmetry": 0.0, "Vzz_axis": "along c", "isotope": "209Bi", "quadrupole_coupling_size_MHz": 33.8, "highest_NQR_line_MHz": 5.63}, "Bi4": {"Vzz_1e21_V_per_m2": 16.0, "asymmetry": 0.0, "Vzz_axis": "along c", "isotope": "209Bi", "quadrupole_coupling_size_MHz": 163, "highest_NQR_line_MHz": 27.2}, "Se1": {"Vzz_1e21_V_per_m2": 3.03, "asymmetry": 0.0}, "Se2": {"Vzz_1e21_V_per_m2": 4.93, "asymmetry": 0.0}}}, "structure": {"cell": {"a": 4.219, "c": 24.126}, "sites": [["Bi", "2c", 0, 0, 0.1301], ["Bi", "2d", "1/3", "2/3", 0.054], ["Bi", "2d", "1/3", "2/3", 0.2937], ["Bi", "2d", "1/3", "2/3", 0.5378], ["Se", "2c", 0, 0, 0.3616], ["Se", "2d", "1/3", "2/3", 0.7774]], "relaxed_in": "r²SCAN+rVV10", "starting_structure": "a calculated one from the Materials Project"}, "ground_state": {"method": "r²SCAN+rVV10", "program": "dft", "energy_above_hull_meV_per_atom": 58, "magnetic_order": "none"}, "notes_on_the_results": {"notes": ["At Bi2, a coarser mesh of k-points changes the gradient by 7%.", "At Bi3, a coarser mesh of k-points changes the gradient by 8%.", "By Löwdin's projections, Bi1's p orbital along the axis of Vzz holds 0.92 electrons, and the two across it 0.96 each on average; Bi2's p orbital along the axis of Vzz holds 1.03 electrons, and the two across it 1.07 each on average; Bi4's p orbital along the axis of Vzz holds 0.96 electrons, and the two across it 1.00 each on average. These counts move charge from anions to cations, so they compare only between sites with like neighbours, and to about 0.03 electron. In our tests an imbalance of under 0.2 electron followed the gradient poorly.", "At Se1 and Se2, a coarser mesh of k-points may change the gradient by up to a quarter, or by 0.04 × 10²¹ V/m² where it is small.", "The remaining notes are on the crystal's structure and ground state.", "Learned potentials relaxed some other structures of this formula and put them higher, and DFT didn't calculate them, so one may still be lower."]}, "run_times": {"this_property": ["r²SCAN+rVV10 single point with electric field gradients, 2 runs (12 atoms, 800 eV cutoff): 34 s (288 k-points) and 47 s (576 k-points) on 16 vCPUs (AMD EPYC).", "r²SCAN+rVV10 single point (12 atoms, 288 k-points): 15 s on 16 vCPUs (AMD EPYC).", "Together these used 26 vCPU-minutes."]}}